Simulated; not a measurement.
{"formula": "MnAuZn2", "space_group": "I4/mmm", "property": "electric field gradients and quadrupole couplings", "method": {"name": "r²SCAN", "program": "dft", "known_error": "These runs use the DFT code's usual PAW data, as the ground state did."}, "notes": ["The gradients are for atoms at rest. Vzz is the tensor's principal value of largest size. A coupling is the size of eQVzz/h, for the isotope's tabulated quadrupole moment Q (Stone, IAEA, INDC(NDS)-0833, 2021).", "Spin–orbit coupling is left out, which can move the gradients at and beside Au. In our tests it moved some heavy elements' by next to nothing, and Bi's in Bi₂Se₃ by over half.", "The gradients are those of the magnetic state, whose order, uneven filling of the orbitals or slight distortion can give a site a gradient or an asymmetry that the structure's symmetry forbids. Where it makes a site's atoms differ, the largest is given. An NQR line leaves out the hyperfine field of that order, which would split it.", "The remaining notes are on the crystal's structure and ground state.", "r²SCAN can give a metal moments that are too large, or that the real one lacks, and can choose the wrong order."], "caution": "Some of these results are doubtful; see the notes after them.", "values": {"sites": {"Mn": {"Vzz_1e21_V_per_m2": 3.35, "asymmetry": 0.0, "isotope": "55Mn", "quadrupole_coupling_size_MHz": 26.8, "highest_NQR_line_MHz": 8.03}, "Au": {"Vzz_1e21_V_per_m2": 8.55, "asymmetry": 0.0, "Vzz_axis": "along c", "isotope": "197Au", "quadrupole_coupling_size_MHz": 113, "highest_NQR_line_MHz": 56.5}, "Zn": {"Vzz_1e21_V_per_m2": -0.21, "asymmetry": 0.0, "isotope": "67Zn", "quadrupole_coupling_size_MHz": 0.62, "highest_NQR_line_MHz": 0.186}}}, "structure": {"cell": {"a": 4.161, "c": 6.899}, "sites": [["Mn", "2a", 0, 0, 0], ["Au", "2b", 0, 0, 0.5], ["Zn", "4d", 0, 0.5, 0.25]], "relaxed_in": "r²SCAN", "starting_structure": "a calculated one from the Alexandria database"}, "ground_state": {"method": "r²SCAN", "program": "dft", "energy_above_hull_meV_per_atom": 33, "magnetic_order": "ferromagnetic", "kind_of_order_is_decided_in_this_method": false}, "notes_on_the_results": {"notes": ["By Löwdin's projections in the DFT code, Au's d orbitals hold 9.72 electrons, and dxy + dx²−y² − (dxz + dyz)/2 − dz² is −0.01, with z along the axis of Vzz. These counts move charge from anions to cations, so they compare only between sites with like neighbours, and to about 0.03 electron. A positive imbalance makes Vzz more positive, but uneven p orbitals, which aren't counted, often outweigh it.", "The gradient at Au is less sure than the known error says. Those of linear gold(I) were 11 to 38% too small, and those of square-planar gold(III) up to 1.9 mm/s off, most of all where the measured one is near zero.", "At Mn and Zn, a coarser mesh of k-points may change the gradient by up to a quarter, or by 0.04 × 10²¹ V/m² where it is small.", "The remaining notes are on the crystal's structure and ground state.", "The magnetic order is undecided, since the lowest states are too close to rank with confidence."]}, "run_times": {"this_property": ["r²SCAN single point with electric field gradients (4 atoms, 18,000 k-points, spin-polarised): 74 s on 16 vCPUs (Intel Xeon).", "r²SCAN single point with electric field gradients on a coarser k-mesh as a check (4 atoms, 6,400 k-points, spin-polarised): 54 s on 4 vCPUs (Intel Xeon).", "r²SCAN single point (4 atoms, 3,456 k-points, spin-polarised): 2.0 min on 4 vCPUs (Intel Xeon).", "Together these used 32 vCPU-minutes."]}}